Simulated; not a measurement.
{"material": "amorphous Ge₇₃Si₁₁Zn₁₀Ti₆ oxide", "nominal_atomic_percent": {"Ge": 25.17, "O": 65.52, "Si": 3.79, "Ti": 2.07, "Zn": 3.45}, "how_its_cells_were_made": "The learned potential PET-MAD-S 1.6 cooled 6 melts of about 100 atoms (starting temperature 3200 to 3900 K) at 71 to 85 K/ps, with its pressure corrected to DFT's, to 45% of their starting temperature, and then to 300 K in a few ps. VASP, in r²SCAN+rVV10 without spin, then relaxed each glass's atoms and volume at 0 K. Springs kept the hot anions from pairing. So fast a quench leaves more disorder than a real glass has, and the composition may really crystallise or unmix.", "cell": "Number 6 of 6. One cell's values scatter about the glass's.", "atoms_in_the_cell": {"Ge": 25, "O": 66, "Si": 4, "Ti": 2, "Zn": 4}, "structure": {"method": "A learned potential's quench, last relaxed in r²SCAN+rVV10 by our DFT code.", "cubic_cell_side_angstrom": 11.255, "positions_angstrom": {"Ge": [[0.38, 5.2, 1.17], [5.93, 10.09, 7.01], [7.15, 1.06, 8.55], [3.65, 7.29, 1.6], [6.19, 3.1, 3.66], [10.24, 0.84, 4.69], [2.72, 7.74, 9.81], [1.89, 1.73, 5.44], [3.49, 4.36, 2.29], [8.79, 4.68, 2.52], [8.78, 9.66, 3.35], [4.51, 7.34, 7.47], [5.08, 5.72, 4.97], [8.25, 6.04, 5.26], [9.65, 7.88, 7.43], [1.38, 7.08, 7.09], [9.48, 10.62, 9.13], [7.38, 1.16, 5.7], [5.71, 9.67, 2.42], [3.91, 3.61, 10.48], [2.72, 7.83, 4.41], [1.82, 0.04, 1.27], [7.03, 3.72, 10.24], [8.82, 4.94, 8.14], [10.05, 3.3, 10.51]], "O": [[1.51, 6.82, 5.21], [3.15, 0.85, 4.56], [2.36, 7.63, 2.72], [9.67, 8.21, 2.97], [0.06, 8.23, 7.06], [10.43, 1.75, 11.05], [8.48, 10.92, 10.55], [8.87, 0.74, 8.25], [1.82, 1.59, 2.18], [7.25, 4.78, 8.88], [2.91, 7.98, 7.04], [9.31, 5.35, 4.05], [8.36, 8.63, 0.43], [4.7, 2.95, 2.68], [2.96, 4.85, 9.63], [2.57, 9.55, 4.71], [2.04, 0.4, 8.32], [1.64, 4.76, 2.31], [4.43, 5.73, 1.75], [5.51, 4.16, 10.91], [1.33, 3.16, 4.63], [4.72, 5.77, 6.73], [2.65, 7.17, 0.18], [8.35, 6.05, 1.55], [9.02, 1.73, 5.57], [1.25, 5.25, 7.15], [11.08, 6.8, 0.93], [6.71, 6.41, 4.57], [6.88, 2.01, 9.96], [7.2, 10.68, 5.96], [10.39, 4.12, 1.92], [0.47, 0.74, 5.64], [8.82, 7.56, 5.93], [8.9, 9.19, 8.29], [9.63, 10.44, 4.63], [10.33, 1.6, 3.14], [7.51, 3.51, 2.57], [0.23, 4.49, 10.77], [4.39, 7.39, 4.62], [4.32, 7.35, 9.22], [2.83, 2.3, 6.8], [5.03, 8.32, 1.59], [4.94, 10.48, 3.75], [7.13, 9.13, 3.35], [6.53, 1.48, 4.2], [6.4, 10.52, 1.02], [8.52, 3.91, 11.19], [2.34, 9.42, 9.71], [8.5, 4.77, 6.45], [5.88, 4.07, 5.04], [3.82, 2.26, 9.34], [1.8, 0.5, 10.82], [4.39, 10.62, 6.35], [11.16, 10.42, 9.39], [0.34, 10.47, 1.54], [6.68, 1.95, 7.1], [3.47, 10.85, 1.66], [1.41, 6.85, 9.0], [3.12, 3.43, 0.75], [1.33, 2.96, 8.79], [8.81, 10.76, 1.9], [3.56, 4.91, 4.11], [6.18, 10.84, 8.58], [9.6, 6.47, 8.49], [5.89, 8.36, 7.13], [9.96, 3.75, 8.79]], "Si": [[3.77, 10.6, 4.86], [2.54, 1.94, 8.37], [7.94, 10.18, 0.61], [1.49, 10.78, 9.58]], "Ti": [[9.41, 7.48, 1.36], [1.3, 4.74, 9.01]], "Zn": [[3.76, 1.27, 2.53], [10.36, 0.68, 1.38], [0.56, 2.84, 2.85], [1.91, 4.87, 5.23]]}}, "density": {"method": "The volume that VASP's r²SCAN+rVV10 gave after the learned potential's quench.", "known_error": "It was 4% from the measured density (root mean square) in 45 oxide glasses and dense films.", "g_per_cm3": 3.89}, "thermal_conductivity": {"method": "Calculated by the harmonic theory of Allen and Feldman, in r²SCAN+rVV10 without spin, by our plane-wave PAW DFT code. That relaxed the cell's atoms again at its volume, to 0.003 eV/Å, and found its force constants by perturbation theory, at 500 eV and Γ. They were interpolated to 4×4×4 wavevectors, with the long-ranged forces of the Born charges. A mode's diffusivity sums its couplings to the others by the heat flux, and we gave that sum's delta function a Gaussian's standard deviation of 1.1 meV, which is four spacings of the lower half of the modes. The modes have Bose–Einstein statistics, and the structure is frozen at every temperature. Anharmonicity, the long free paths of sound waves, any electrons' heat and a film's interfaces are left out.", "known_error": "It usually reads low, and it failed its check on films. For about 55 bulk oxide glasses at room temperature, it gave a median 0.8 of the measured value, and 0.65 to 1.1 for eight in ten. About a quarter of those were measured as diffusivities, which we multiplied by our own heat capacities. For 19 oxide and nitride films the median was 0.8 too, but that range was 0.5 to 1.6, and it predicted the changes between one laboratory's films no better than assuming none. In–Zn and In–Ga–Zn oxides read 0.45 to 0.75, and no oxide of Hf or Zr could be checked. Other temperatures are nearly unchecked, and the cold values can be much lower still, as Si₃N₄'s was at 100 K.", "at_300_k_w_per_m_k": 0.605, "along_x_y_and_z_at_300_k_w_per_m_k": [0.615, 0.625, 0.576], "by_temperature_w_per_m_k": {"100 K": 0.372, "150 K": 0.472, "200 K": 0.533, "250 K": 0.575, "300 K": 0.605, "400 K": 0.646, "500 K": 0.669, "600 K": 0.685}}, "dielectric_response": {"method": "Perturbation theory in r²SCAN+rVV10 by our DFT code, on a shifted 2×2×2 mesh, with the ions' part from the harmonic modes at Γ. One soft mode can dominate that part in a cell.", "known_error": "These weren't themselves checked against measurements. In 356 oxide cells both constants were a median 2% above those of a method in VASP, whose static constant erred by about 25% against measured oxides. That one was 1.6 to 1.8 times too high for five of nine films with much La or Zr, and only 0.4 to 0.6 of the four highest measured constants, those of Nb₂O₅, SrTa₂O₆, LaLuO₃ and a bismuth borate.", "electronic_dielectric_constant": 2.91, "static_dielectric_constant": 7.18, "mean_born_charges_e": {"Ge": 3.36, "O": -1.72, "Si": 3.45, "Ti": 3.81, "Zn": 2.06}}, "run_times": ["r²SCAN+rVV10 relaxation, perturbation theory with a field and Allen–Feldman sums in our DFT code (101 atoms): 522 s on 16 vCPUs (AMD EPYC)."]}